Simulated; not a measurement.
{"formula": "Y2Au6Al3", "space_group": "R-3c", "property": "electric field gradients and quadrupole couplings", "method": {"name": "r²SCAN", "program": "dft", "known_error": "These runs use's own PAW data, which differ from the ground state's."}, "notes": ["The gradients are for atoms at rest. Vzz is the tensor's principal value of largest size. A coupling is the size of eQVzz/h, for the isotope's tabulated quadrupole moment Q (Stone, IAEA, INDC(NDS)-0833, 2021).", "Spin–orbit coupling is left out, which can move the gradients at and beside Au. In our tests it moved some heavy elements' by next to nothing, and Bi's in Bi₂Se₃ by over half."], "caution": "Some of these results are doubtful; see the notes after them.", "values": {"sites": {"Y": {"Vzz_1e21_V_per_m2": 3.91, "asymmetry": 0.0}, "Au": {"Vzz_1e21_V_per_m2": 9.87, "asymmetry": 0.73, "Vzz_axis": "at 72° to its shortest bond (to Al)", "isotope": "197Au", "quadrupole_coupling_size_MHz": 130, "highest_NQR_line_MHz": 70.8}, "Al": {"Vzz_1e21_V_per_m2": 1.85, "asymmetry": 0.75, "isotope": "27Al", "quadrupole_coupling_size_MHz": 6.56, "highest_NQR_line_MHz": 1.81}}}, "structure": {"cell": {"a": 8.178, "c": 21.84}, "sites": [["Y", "12c", 0, 0, 0.0902], ["Au", "36f", 0.0139, 0.3653, 0.3507], ["Al", "18e", 0.2003, 0, 0.25]], "relaxed_in": "r²SCAN", "starting_structure": "a guess, made by putting other elements into another crystal's structure, and relaxing or resizing it with learned potentials"}, "ground_state": {"method": "r²SCAN", "program": "dft", "energy_above_hull_meV_per_atom": 0, "magnetic_order": "none"}, "notes_on_the_results": {"notes": ["By Löwdin's projections in the DFT code, Au's d orbitals hold 9.61 electrons, and dxy + dx²−y² − (dxz + dyz)/2 − dz² is −0.04, with z along the axis of Vzz. These counts move charge from anions to cations, so they compare only between sites with like neighbours, and to about 0.03 electron. A positive imbalance makes Vzz more positive, but uneven p orbitals, which aren't counted, often outweigh it.", "The gradient at Au is less sure than the known error says. Those of linear gold(I) were 11 to 38% too small, and those of square-planar gold(III) up to 1.9 mm/s off, most of all where the measured one is near zero.", "At Y and Al, a coarser mesh of k-points may change the gradient by up to a quarter, or by 0.04 × 10²¹ V/m² where it is small."]}, "run_times": {"this_property": ["r²SCAN single point with electric field gradients (22 atoms, 448 k-points): 72 s on 4 vCPUs (Intel Xeon).", "r²SCAN single point with electric field gradients on a coarser k-mesh as a check (22 atoms, 6×6×6 k-mesh): 1.7 min on 4 vCPUs (Intel Xeon).", "r²SCAN single point (22 atoms, 6×6×6 k-mesh): 28 s on 16 vCPUs (Intel Xeon).", "Together these used 19 vCPU-minutes."]}}